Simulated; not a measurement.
{"formula": "ZnSnO3", "space_group": "R3c", "property": "point defect", "of": {"defect": "interstitial Sn"}, "method": {"name": "HSE06 supercell at one k-point, with the atoms held where r²SCAN left them after a search in PBEsol, and corrected for its size", "program": "VASP 6.6.1, with our DFT code for the band gap and the permittivities, and pydefect 0.10.1 for the correction", "known_error": "This sort of defect wasn't checked systematically, but donors' levels deeper than 0.1 eV were 0.3 eV from measured ones on average, and anion vacancies' 0.5 eV."}, "notes": ["Charges from +4 to 0 were calculated, in a supercell of 80 atoms whose images lie 10.5 Å apart. There, at one mean-value k-point, away from Γ, VASP relaxed 17 defect structures with PBEsol, and then, with r²SCAN, the best at each charge that the defect held. A relaxation stops, often at its first step in the second functional, once it is predicted to gain under 4 meV more in the first or 8 meV in the second, and that gain is counted. One that runs out of steps may have up to 50 meV left. The size correction (after Kumagai and Oba) uses a static permittivity of 13 to 22 by axis.", "The remaining notes are on the crystal's structure and ground state.", "The gap of an oxide of Zn, Cd, In or tetravalent Sn in r²SCAN is often half the real one."], "caution": "Some of these results are doubtful; see the notes after them.", "structure": {"cell": {"a": 5.27, "c": 14.02}, "sites": [["Zn", "6a", 0, 0, 0], ["Sn", "6a", 0, 0, 0.2179], ["O", "18b", 0.0358, 0.3569, 0.2876]], "relaxed_in": "r²SCAN", "starting_structure": "a calculated one from the Materials Project"}, "values": {"host_band_gap_eV": 3.14, "stable_charges": [4, 3, 2, 1, 0], "further_charges_may_be_stable": true, "transition_levels": [{"charges": "+4/+3", "above_valence_band_eV": 2.92, "below_conduction_band_eV": 0.22, "kind": "shallow donor"}, {"charges": "+3/+2", "above_valence_band_eV": 3.02, "below_conduction_band_eV": 0.12, "kind": "shallow donor"}, {"charges": "+2/+1", "above_valence_band_eV": 3.09, "below_conduction_band_eV": 0.05, "kind": "shallow donor"}, {"charges": "+1/0", "above_valence_band_eV": 3.13, "below_conduction_band_eV": 0.01, "kind": "shallow donor"}]}, "ground_state": {"method": "r²SCAN", "program": "our DFT code", "energy_above_hull_meV_per_atom": 32, "magnetic_order": "none"}, "notes_on_the_results": {"notes": ["VASP then ran HSE06 on two of the defect's structures and on the perfect cell, with the atoms held. Those are the states that were stable in r²SCAN or might become so, and the hybrid hasn't tested any other charge. The valence-band top is the perfect cell's highest level, moved by r²SCAN's step from its k-point to the true top, and the gap of 3.1 eV is HSE06's by our DFT code. These values leave out spin–orbit coupling, which hardly changes the ground state's gap.", "As the Fermi level rises through the gap, the defect's charge goes from +4 to +3, then +2, then +1, then 0. (+4/+3) is shallow: no deeper state of its electron was found, and a hydrogen-like model with a calculated band mass of 0.23 free-electron masses binds it by roughly 0.22 eV. (+3/+2) is shallow: no deeper state of its electron was found, and a hydrogen-like model with a calculated band mass of 0.23 free-electron masses binds it by roughly 0.12 eV. (+2/+1) is shallow: no deeper state of its electron was found, and a hydrogen-like model with a calculated band mass of 0.23 free-electron masses binds it by roughly 0.054 eV. (+1/0) is shallow: no deeper state of its electron was found, and a hydrogen-like model with a calculated band mass of 0.23 free-electron masses binds it by roughly 0.013 eV. No negative state was found to be stable in the gap.", "Counting from the valence-band top, the study from r²SCAN's energies, in the same gap, has (+4/+2) not settled; (+2/+1) not settled; (+1/0) not settled. Not all of that study's levels are settled.", "At a charge of +4, it has 6 O at 1.99 to 2.18 Å, and one Zn atom has moved 3.2 Å away from it.", "No run was made at a negative charge, since the search stops where PBEsol shows no level of the defect's own for more electrons, so such a state isn't ruled out.", "Only its likeliest places were calculated, so a lower one may have been missed. At a charge of +4 it has pushed one Zn so far that it may have taken that atom's site, and left that atom as the interstitial. The two may then cost less apart. Only the nearest neighbours are listed, so longer bonds may be left out.", "A shallow level's depth isn't the hybrid's own, since the model takes its mass and permittivity from the study in r²SCAN. HSE06 often makes so wide a gap too narrow, by a few tenths of an eV or, in the widest, by over 2 eV, so levels may lie further from one edge or both than is given, and one just inside the true gap may be missed.", "The remaining notes are on the crystal's structure and ground state.", "Only estimates put some other structures of this formula higher, so one may still be lower. They rest partly on a stored DFT result in VASP's r²SCAN+rVV10, shifted by a fit to the scale of our DFT code's r²SCAN, and partly on a structure that a learned potential relaxed, and DFT didn't."]}, "run_times": {"this_property": ["Our DFT code, r²SCAN single point (10 atoms, 108 k-points): 4 s on 4 vCPUs (AMD EPYC).", "Our DFT code, HSE06 single point (10 atoms, 108 k-points): 14 s on 16 vCPUs (Intel Xeon).", "Our DFT code, r²SCAN single point with band energies (10 atoms, 196 k-points, bands at 4 k-points): 5 s on 4 vCPUs (AMD EPYC).", "Our DFT code, r²SCAN DFPT Γ-point phonons, permittivity and Born charges with their ground state (10 atoms, 5×5×5 k-mesh, further k-points of its own for the field's response): 28 s on 16 vCPUs (AMD EPYC).", "pydefect, finite-size charge corrections, 22 runs: 2 to 4 s each on 4 vCPUs, summing to 49 s.", "Its runs, timed or not, include those on the perfect crystal, and the semilocal search for the defect's structures."]}}